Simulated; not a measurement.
{"formula": "Sr2PtZn", "space_group": "Amm2", "property": "plasma frequency and Fermi velocity", "method": {"name": "r²SCAN", "program": "The DFT code and BoltzTraP2 26.3.1", "known_error": "In our tests on 28 metals, its plasma frequencies missed the measured ones by 13% in the median and were mostly too high, most of all in the magnets Fe and FeSn, at 1.7 and 2.6 times the measured."}, "notes": ["BoltzTraP2 interpolated the bands from 288 irreducible k-points. The sums over the Fermi surface are at 300 K, without spin–orbit coupling. The plasma frequency is Drude's, unscreened. All electrons are taken to have one mean free path λ, which isn't calculated. Correlations that make electrons heavier are left out."], "values": {"plasma_frequency_eV": 3.74, "rms_fermi_velocity_1e5_m_per_s": 5.5, "resistivity_times_mean_free_path_1e-16_ohm_m2": 20.7, "lowest_plasma_frequency_eV": 2.96, "highest_plasma_frequency_eV": 4.47, "resistivity_times_mean_free_path_along_best_axis_1e-16_ohm_m2": 16.0, "resistivity_times_mean_free_path_along_worst_axis_1e-16_ohm_m2": 29.2}, "structure": {"cell": {"a": 4.434, "b": 4.518, "c": 11.404}, "sites": [["Sr", "2a", 0, 0, 0], ["Sr", "2b", 0.5, 0, 0.2827], ["Pt", "2a", 0, 0, 0.6998], ["Zn", "2b", 0.5, 0, 0.5875]], "relaxed_in": "r²SCAN", "starting_structure": "a calculated one from the Alexandria database"}, "ground_state": {"method": "r²SCAN", "program": "dft", "energy_above_hull_meV_per_atom": 6, "magnetic_order": "none"}, "notes_on_the_results": {"notes": ["The plasma frequency is 4.47 eV along a, 3.63 along b and 2.96 along c, with a root mean square of 3.74. On their own k-mesh, these sums have 0.50 states per eV and atom at the Fermi level.", "The resistivity times λ is 16.0 × 10⁻¹⁶ Ω m² along a, 20.6 along b and 29.2 along c, with a harmonic mean of 20.7.", "The remaining notes are on the crystal's structure and ground state.", "The crystal lies 6 meV per atom above another structure of this formula, one built by analogy with a form of Sr₂PtCu, in space group P2_1/m."]}, "run_times": {"this_property": ["r²SCAN single point with band energies, 3 runs (4 atoms, 420 k-points): from 18 s (bands at 125 k-points) to 38 s (bands at 320 k-points) on 4 vCPUs (Intel Xeon), summing to 80 s.", "BoltzTraP2, band interpolation and Boltzmann transport, 2 runs (4 atoms, 3 bands): 4 s (125 irreducible k-points) and 4 s (288 irreducible k-points) on 4 vCPUs (AMD EPYC).", "Together these used 5.9 vCPU-minutes."]}}